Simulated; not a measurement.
{"series": "on several surfaces: a surface X displaces CO from Cr(CO)₆", "what_changes": "the surface", "about": "These values are gathered from the members' own records, and the series may have further members that aren't given here. A pair of members is compared in the methods that have both. The methods disagree on it if two put it in opposite orders, each by more than any stated margin, and it's otherwise too close to tell if one is within that margin. Signs are counted likewise. A percentage is null where the mean size is within the margin. Agreement between methods doesn't show that they're right.", "quantities": [{"quantity": "the barrier from the lowest earlier minimum on the surface to the saddle, in eV", "methods_and_checks": ["Plane-wave PAW DFT on slabs in the DFT code, with no zero-point terms. A learned potential proposed the structures, r²SCAN+rVV10 converged them, and any other method is a single point on those. This sort of step hasn't been checked against measurements. Where 17 of our saddles' energies from the gas were set against experiments, mostly for small molecules on silicon and metals, r²SCAN+rVV10 was off by 0.38 eV on average (70% of their mean size), and too low in 16. On the same structures the error was 0.30 eV (55%) in rev-vdW-DF2, 0.28 eV (51%) in RPBE. RPBE has no dispersion term, so can put a state that dispersion binds, as it does a large adsorbed molecule, far too high. The methods' agreement is therefore also counted without it."], "members": [{"member": "hydroxylated monoclinic HfO₂(-111), with 2.3 terminal OH and 2.3 bridging OH per nm²", "note": "Its own record lists a doubt. It counts from the gas bound at another site. ", "r²SCAN+rVV10": 1.58, "HSE06-D3(BJ)": 1.58, "rev-vdW-DF2": 1.56, "RPBE": 1.56, "ωB97M-V": 1.46}, {"member": "hydroxylated α-Al₂O₃(0001), with 15.3 bridging OH per nm²", "note": "Its own record lists a doubt. Its saddle is very loose, or another motion's.", "r²SCAN+rVV10": 1.65, "HSE06-D3(BJ)": 1.56, "rev-vdW-DF2": 1.66, "RPBE": 1.85, "ωB97M-V": 1.44}, {"member": "α-cristobalite SiO₂(101) with 4.9 single silanols per nm²", "r²SCAN+rVV10": 1.68, "HSE06-D3(BJ)": 1.64, "rev-vdW-DF2": 1.67, "RPBE": 1.71, "ωB97M-V": 1.49}, {"member": "β-Si₃N₄(0001) with 6.0 NH₂ and 6.0 NH per nm²", "r²SCAN+rVV10": 1.58, "HSE06-D3(BJ)": 1.57, "rev-vdW-DF2": 1.57, "RPBE": 1.76, "ωB97M-V": 1.51}], "agreement": {"margin": 0.03, "all methods but RPBE": {"on_each_member's_sign": {"agree": 4, "disagree": 0}, "on_each_pair's_order": {"agree": 0, "disagree": 1, "too_close_to_tell": 5}}, "all methods": {"on_each_member's_sign": {"agree": 4, "disagree": 0}, "on_each_pair's_order": {"agree": 0, "disagree": 3, "too_close_to_tell": 3}}, "HSE06-D3(BJ) against r²SCAN+rVV10": {"on_each_member's_sign": {"agree": 4, "disagree": 0}, "on_each_pair's_order": {"agree": 2, "disagree": 0, "too_close_to_tell": 4}, "mean_difference": -0.035, "mean_absolute_difference_as_percent_of_the_mean_size": 2.2, "mean_absolute_difference_in_changes_between_members_as_percent_of_their_mean_size": 81.1}, "rev-vdW-DF2 against r²SCAN+rVV10": {"on_each_member's_sign": {"agree": 4, "disagree": 0}, "on_each_pair's_order": {"agree": 4, "disagree": 0, "too_close_to_tell": 2}, "mean_difference": -0.0075, "mean_absolute_difference_as_percent_of_the_mean_size": 0.8, "mean_absolute_difference_in_changes_between_members_as_percent_of_their_mean_size": 24.3}, "ωB97M-V against r²SCAN+rVV10": {"on_each_member's_sign": {"agree": 4, "disagree": 0}, "on_each_pair's_order": {"agree": 0, "disagree": 1, "too_close_to_tell": 5}, "mean_difference": -0.148, "mean_absolute_difference_as_percent_of_the_mean_size": 9.1, "mean_absolute_difference_in_changes_between_members_as_percent_of_their_mean_size": 132.4}, "RPBE against r²SCAN+rVV10": {"on_each_member's_sign": {"agree": 4, "disagree": 0}, "on_each_pair's_order": {"agree": 3, "disagree": 1, "too_close_to_tell": 2}, "mean_difference": 0.0975, "mean_absolute_difference_as_percent_of_the_mean_size": 6.6, "mean_absolute_difference_in_changes_between_members_as_percent_of_their_mean_size": 218.9}}}, {"quantity": "the largest rise on the whole way from the reactants to the products, any desorption included, in eV", "methods_and_checks": ["Plane-wave PAW DFT on slabs in the DFT code, with no zero-point terms. A learned potential proposed the structures, r²SCAN+rVV10 converged them, and any other method is a single point on those. This sort of step hasn't been checked against measurements. Where 17 of our saddles' energies from the gas were set against experiments, mostly for small molecules on silicon and metals, r²SCAN+rVV10 was off by 0.38 eV on average (70% of their mean size), and too low in 16. On the same structures the error was 0.30 eV (55%) in rev-vdW-DF2, 0.28 eV (51%) in RPBE. RPBE has no dispersion term, so can put a state that dispersion binds, as it does a large adsorbed molecule, far too high. The methods' agreement is therefore also counted without it."], "members": [{"member": "hydroxylated monoclinic HfO₂(-111), with 2.3 terminal OH and 2.3 bridging OH per nm²", "note": "Its own record lists a doubt. It counts from the gas bound at another site. ", "r²SCAN+rVV10": 1.58, "HSE06-D3(BJ)": 1.58, "rev-vdW-DF2": 1.56, "RPBE": 2.06, "ωB97M-V": 1.46}, {"member": "hydroxylated α-Al₂O₃(0001), with 15.3 bridging OH per nm²", "note": "Its own record lists a doubt. Its saddle is very loose, or another motion's.", "r²SCAN+rVV10": 1.65, "HSE06-D3(BJ)": 1.56, "rev-vdW-DF2": 1.66, "RPBE": 2.01, "ωB97M-V": 1.44}, {"member": "α-cristobalite SiO₂(101) with 4.9 single silanols per nm²", "r²SCAN+rVV10": 1.68, "HSE06-D3(BJ)": 1.64, "rev-vdW-DF2": 1.67, "RPBE": 1.99, "ωB97M-V": 1.49}, {"member": "β-Si₃N₄(0001) with 6.0 NH₂ and 6.0 NH per nm²", "r²SCAN+rVV10": 1.58, "HSE06-D3(BJ)": 1.57, "rev-vdW-DF2": 1.57, "RPBE": 2.03, "ωB97M-V": 1.51}], "agreement": {"margin": 0.03, "all methods but RPBE": {"on_each_member's_sign": {"agree": 4, "disagree": 0}, "on_each_pair's_order": {"agree": 0, "disagree": 1, "too_close_to_tell": 5}}, "all methods": {"on_each_member's_sign": {"agree": 4, "disagree": 0}, "on_each_pair's_order": {"agree": 0, "disagree": 4, "too_close_to_tell": 2}}, "HSE06-D3(BJ) against r²SCAN+rVV10": {"on_each_member's_sign": {"agree": 4, "disagree": 0}, "on_each_pair's_order": {"agree": 2, "disagree": 0, "too_close_to_tell": 4}, "mean_difference": -0.035, "mean_absolute_difference_as_percent_of_the_mean_size": 2.2, "mean_absolute_difference_in_changes_between_members_as_percent_of_their_mean_size": 81.1}, "rev-vdW-DF2 against r²SCAN+rVV10": {"on_each_member's_sign": {"agree": 4, "disagree": 0}, "on_each_pair's_order": {"agree": 4, "disagree": 0, "too_close_to_tell": 2}, "mean_difference": -0.0075, "mean_absolute_difference_as_percent_of_the_mean_size": 0.8, "mean_absolute_difference_in_changes_between_members_as_percent_of_their_mean_size": 24.3}, "ωB97M-V against r²SCAN+rVV10": {"on_each_member's_sign": {"agree": 4, "disagree": 0}, "on_each_pair's_order": {"agree": 0, "disagree": 1, "too_close_to_tell": 5}, "mean_difference": -0.148, "mean_absolute_difference_as_percent_of_the_mean_size": 9.1, "mean_absolute_difference_in_changes_between_members_as_percent_of_their_mean_size": 132.4}, "RPBE against r²SCAN+rVV10": {"on_each_member's_sign": {"agree": 4, "disagree": 0}, "on_each_pair's_order": {"agree": 0, "disagree": 3, "too_close_to_tell": 3}, "mean_difference": 0.4, "mean_absolute_difference_as_percent_of_the_mean_size": 24.7, "mean_absolute_difference_in_changes_between_members_as_percent_of_their_mean_size": 162.2}}}, {"quantity": "the saddle's energy from the gas, in eV", "methods_and_checks": ["Plane-wave PAW DFT on slabs in the DFT code, with no zero-point terms. A learned potential proposed the structures, r²SCAN+rVV10 converged them, and any other method is a single point on those. This sort of step hasn't been checked against measurements. Where 17 of our saddles' energies from the gas were set against experiments, mostly for small molecules on silicon and metals, r²SCAN+rVV10 was off by 0.38 eV on average (70% of their mean size), and too low in 16. On the same structures the error was 0.30 eV (55%) in rev-vdW-DF2, 0.28 eV (51%) in RPBE. RPBE has no dispersion term, so can put a state that dispersion binds, as it does a large adsorbed molecule, far too high. The methods' agreement is therefore also counted without it."], "members": [{"member": "hydroxylated monoclinic HfO₂(-111), with 2.3 terminal OH and 2.3 bridging OH per nm²", "note": "Its own record lists a doubt. ", "r²SCAN+rVV10": 0.67, "HSE06-D3(BJ)": 0.64, "rev-vdW-DF2": 0.94, "RPBE": 2.06, "ωB97M-V": 0.53}, {"member": "hydroxylated α-Al₂O₃(0001), with 15.3 bridging OH per nm²", "note": "Its own record lists a doubt. Its saddle is very loose, or another motion's.", "r²SCAN+rVV10": 1.2, "HSE06-D3(BJ)": 1.02, "rev-vdW-DF2": 1.3, "RPBE": 2.03, "ωB97M-V": 0.97}, {"member": "α-cristobalite SiO₂(101) with 4.9 single silanols per nm²", "r²SCAN+rVV10": 1.14, "HSE06-D3(BJ)": 1.05, "rev-vdW-DF2": 1.26, "RPBE": 1.99, "ωB97M-V": 0.94}, {"member": "β-Si₃N₄(0001) with 6.0 NH₂ and 6.0 NH per nm²", "r²SCAN+rVV10": 1.15, "HSE06-D3(BJ)": 1.09, "rev-vdW-DF2": 1.24, "RPBE": 2.03, "ωB97M-V": 1.05}], "agreement": {"margin": 0.03, "all methods but RPBE": {"on_each_member's_sign": {"agree": 4, "disagree": 0}, "on_each_pair's_order": {"agree": 3, "disagree": 1, "too_close_to_tell": 2}}, "all methods": {"on_each_member's_sign": {"agree": 4, "disagree": 0}, "on_each_pair's_order": {"agree": 0, "disagree": 2, "too_close_to_tell": 4}}, "HSE06-D3(BJ) against r²SCAN+rVV10": {"on_each_member's_sign": {"agree": 4, "disagree": 0}, "on_each_pair's_order": {"agree": 3, "disagree": 1, "too_close_to_tell": 2}, "mean_difference": -0.09, "mean_absolute_difference_as_percent_of_the_mean_size": 8.7, "mean_absolute_difference_in_changes_between_members_as_percent_of_their_mean_size": 30.0}, "rev-vdW-DF2 against r²SCAN+rVV10": {"on_each_member's_sign": {"agree": 4, "disagree": 0}, "on_each_pair's_order": {"agree": 5, "disagree": 0, "too_close_to_tell": 1}, "mean_difference": 0.145, "mean_absolute_difference_as_percent_of_the_mean_size": 13.9, "mean_absolute_difference_in_changes_between_members_as_percent_of_their_mean_size": 35.0}, "ωB97M-V against r²SCAN+rVV10": {"on_each_member's_sign": {"agree": 4, "disagree": 0}, "on_each_pair's_order": {"agree": 3, "disagree": 1, "too_close_to_tell": 2}, "mean_difference": -0.167, "mean_absolute_difference_as_percent_of_the_mean_size": 16.1, "mean_absolute_difference_in_changes_between_members_as_percent_of_their_mean_size": 28.1}, "RPBE against r²SCAN+rVV10": {"on_each_member's_sign": {"agree": 4, "disagree": 0}, "on_each_pair's_order": {"agree": 1, "disagree": 1, "too_close_to_tell": 4}, "mean_difference": 0.988, "mean_absolute_difference_as_percent_of_the_mean_size": 95.0, "mean_absolute_difference_in_changes_between_members_as_percent_of_their_mean_size": 106.9}}}, {"quantity": "the adsorption energy, in eV", "methods_and_checks": ["Plane-wave PAW DFT on slabs in the DFT code, with no zero-point terms. A learned potential proposed the structures, r²SCAN+rVV10 converged them, and any other method is a single point on those. This sort of step hasn't been checked against measurements. Where 17 of our saddles' energies from the gas were set against experiments, mostly for small molecules on silicon and metals, r²SCAN+rVV10 was off by 0.38 eV on average (70% of their mean size), and too low in 16. On the same structures the error was 0.30 eV (55%) in rev-vdW-DF2, 0.28 eV (51%) in RPBE. RPBE has no dispersion term, so can put a state that dispersion binds, as it does a large adsorbed molecule, far too high. The methods' agreement is therefore also counted without it."], "members": [{"member": "hydroxylated monoclinic HfO₂(-111), with 2.3 terminal OH and 2.3 bridging OH per nm²", "note": "Its own record lists a doubt. ", "r²SCAN+rVV10": -0.91, "HSE06-D3(BJ)": -0.94, "rev-vdW-DF2": -0.62, "RPBE": 0.5, "ωB97M-V": -0.94}, {"member": "hydroxylated α-Al₂O₃(0001), with 15.3 bridging OH per nm²", "note": "Its own record lists a doubt.", "r²SCAN+rVV10": -0.45, "HSE06-D3(BJ)": -0.54, "rev-vdW-DF2": -0.37, "RPBE": 0.16, "ωB97M-V": -0.47}, {"member": "α-cristobalite SiO₂(101) with 4.9 single silanols per nm²", "r²SCAN+rVV10": -0.54, "HSE06-D3(BJ)": -0.58, "rev-vdW-DF2": -0.41, "RPBE": 0.29, "ωB97M-V": -0.55}, {"member": "β-Si₃N₄(0001) with 6.0 NH₂ and 6.0 NH per nm²", "r²SCAN+rVV10": -0.43, "HSE06-D3(BJ)": -0.48, "rev-vdW-DF2": -0.33, "RPBE": 0.27, "ωB97M-V": -0.45}], "agreement": {"margin": 0.03, "all methods but RPBE": {"on_each_member's_sign": {"agree": 4, "disagree": 0}, "on_each_pair's_order": {"agree": 5, "disagree": 0, "too_close_to_tell": 1}}, "all methods": {"on_each_member's_sign": {"agree": 0, "disagree": 4}, "on_each_pair's_order": {"agree": 0, "disagree": 4, "too_close_to_tell": 2}}, "HSE06-D3(BJ) against r²SCAN+rVV10": {"on_each_member's_sign": {"agree": 4, "disagree": 0}, "on_each_pair's_order": {"agree": 5, "disagree": 0, "too_close_to_tell": 1}, "mean_difference": -0.0525, "mean_absolute_difference_as_percent_of_the_mean_size": 9.0, "mean_absolute_difference_in_changes_between_members_as_percent_of_their_mean_size": 12.4}, "rev-vdW-DF2 against r²SCAN+rVV10": {"on_each_member's_sign": {"agree": 4, "disagree": 0}, "on_each_pair's_order": {"agree": 5, "disagree": 0, "too_close_to_tell": 1}, "mean_difference": 0.15, "mean_absolute_difference_as_percent_of_the_mean_size": 25.8, "mean_absolute_difference_in_changes_between_members_as_percent_of_their_mean_size": 43.1}, "ωB97M-V against r²SCAN+rVV10": {"on_each_member's_sign": {"agree": 4, "disagree": 0}, "on_each_pair's_order": {"agree": 5, "disagree": 0, "too_close_to_tell": 1}, "mean_difference": -0.02, "mean_absolute_difference_as_percent_of_the_mean_size": 3.4, "mean_absolute_difference_in_changes_between_members_as_percent_of_their_mean_size": 3.9}, "RPBE against r²SCAN+rVV10": {"on_each_member's_sign": {"agree": 0, "disagree": 4}, "on_each_pair's_order": {"agree": 0, "disagree": 4, "too_close_to_tell": 2}, "mean_difference": 0.888, "mean_absolute_difference_as_percent_of_the_mean_size": 152.4, "mean_absolute_difference_in_changes_between_members_as_percent_of_their_mean_size": 165.4}}}, {"quantity": "the reaction energy, in eV", "methods_and_checks": ["Plane-wave PAW DFT on slabs in the DFT code, with no zero-point terms. A learned potential proposed the structures, r²SCAN+rVV10 converged them, and any other method is a single point on those. This sort of step hasn't been checked against measurements. Where 17 of our saddles' energies from the gas were set against experiments, mostly for small molecules on silicon and metals, r²SCAN+rVV10 was off by 0.38 eV on average (70% of their mean size), and too low in 16. On the same structures the error was 0.30 eV (55%) in rev-vdW-DF2, 0.28 eV (51%) in RPBE. RPBE has no dispersion term, so can put a state that dispersion binds, as it does a large adsorbed molecule, far too high. The methods' agreement is therefore also counted without it."], "members": [{"member": "hydroxylated monoclinic HfO₂(-111), with 2.3 terminal OH and 2.3 bridging OH per nm²", "note": "Its own record lists a doubt. ", "r²SCAN+rVV10": 0.12, "HSE06-D3(BJ)": 0.09, "rev-vdW-DF2": 0.42, "RPBE": 1.44, "ωB97M-V": -0.04}, {"member": "hydroxylated α-Al₂O₃(0001), with 15.3 bridging OH per nm²", "note": "Its own record lists a doubt.", "r²SCAN+rVV10": 0.55, "HSE06-D3(BJ)": 0.44, "rev-vdW-DF2": 0.68, "RPBE": 1.69, "ωB97M-V": 0.42}, {"member": "α-cristobalite SiO₂(101) with 4.9 single silanols per nm²", "note": "In RPBE another of its products lies lower.", "r²SCAN+rVV10": 0.65, "HSE06-D3(BJ)": 0.56, "rev-vdW-DF2": 0.75, "RPBE": 1.36, "ωB97M-V": 0.46}, {"member": "β-Si₃N₄(0001) with 6.0 NH₂ and 6.0 NH per nm²", "r²SCAN+rVV10": 0.31, "HSE06-D3(BJ)": 0.19, "rev-vdW-DF2": 0.4, "RPBE": 1.16, "ωB97M-V": 0.21}], "agreement": {"margin": 0.03, "all methods but RPBE": {"on_each_member's_sign": {"agree": 3, "disagree": 1}, "on_each_pair's_order": {"agree": 5, "disagree": 0, "too_close_to_tell": 1}}, "all methods": {"on_each_member's_sign": {"agree": 3, "disagree": 1}, "on_each_pair's_order": {"agree": 3, "disagree": 3}}, "HSE06-D3(BJ) against r²SCAN+rVV10": {"on_each_member's_sign": {"agree": 4, "disagree": 0}, "on_each_pair's_order": {"agree": 6, "disagree": 0}, "mean_difference": -0.0875, "mean_absolute_difference_as_percent_of_the_mean_size": 21.5, "mean_absolute_difference_in_changes_between_members_as_percent_of_their_mean_size": 15.8}, "rev-vdW-DF2 against r²SCAN+rVV10": {"on_each_member's_sign": {"agree": 4, "disagree": 0}, "on_each_pair's_order": {"agree": 5, "disagree": 0, "too_close_to_tell": 1}, "mean_difference": 0.155, "mean_absolute_difference_as_percent_of_the_mean_size": 38.0, "mean_absolute_difference_in_changes_between_members_as_percent_of_their_mean_size": 36.1}, "ωB97M-V against r²SCAN+rVV10": {"on_each_member's_sign": {"agree": 3, "disagree": 1}, "on_each_pair's_order": {"agree": 6, "disagree": 0}, "mean_difference": -0.145, "mean_absolute_difference_as_percent_of_the_mean_size": 35.6, "mean_absolute_difference_in_changes_between_members_as_percent_of_their_mean_size": 16.4}, "RPBE against r²SCAN+rVV10": {"on_each_member's_sign": {"agree": 4, "disagree": 0}, "on_each_pair's_order": {"agree": 3, "disagree": 3}, "mean_difference": 1.0, "mean_absolute_difference_as_percent_of_the_mean_size": 246.6, "mean_absolute_difference_in_changes_between_members_as_percent_of_their_mean_size": 115.8}}}]}